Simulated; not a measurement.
{"formula": "VH2", "space_group": "I4/mmm", "property": "orbital make-up of the electronic states", "method": {"name": "r²SCAN, with Löwdin's projections of the states", "program": "our DFT code", "known_error": "In our tests on 61 crystals, our DFT code and VASP agreed within 0.05 eV on a centre and 1 point on a share nine times in ten, but another choice of orbitals often changes a share by 10 to 60% of itself, and typically moves a centre by 0.1 eV, or by 0.3 for an early metal's d and 0.7 for a metal's p."}, "notes": ["Our DFT code projects the states on free atoms' orbitals, made orthogonal by Löwdin's method, and our own script averages over energy, so counts and shares are approximate.", "A shell's centre is the mean energy of the middle 80% of its filled states, over all its element's atoms, and its marks are the means around their 10% and 90% points. Its count includes its share of the bonds, so a formally empty shell has one too.", "Energies are from the Fermi level, and states are counted down to −12 eV, or −17 for V 3d. A shell may have gaps between its marks, so its centre is a mean and needn't be a level. Weight in a distant band can pull a mark far out, and the centre too.", "Densities of states are of both spins, and are converged to about 5%, except beside narrow peaks and in dips. Those at the Fermi level are averaged over about 0.1 eV, so beside a steep edge they take in its tail.", "The rest of the states lies in shells that aren't named, such as most elements' outer s, or in no orbital, as between the atoms. Most metals' empty p shells aren't projected on, so their neighbours' counts and shares take in part of that weight."], "caution": "The crystal's structure or ground state is in some doubt; see the notes after the results.", "structure": {"cell": {"a": 3.087, "c": 4.155}, "sites": [["V", "2a", 0, 0, 0], ["H", "4d", 0, 0.5, 0.25]], "relaxed_in": "r²SCAN", "starting_structure": "a measured one from the Crystallography Open Database"}, "values": {"filled_shells": {"V 3d": {"electrons_per_atom": 4.0, "centre_eV": -2.42, "lower_mark_eV": -6.5, "upper_mark_eV": -0.3}, "H 1s": {"electrons_per_atom": 1.2, "centre_eV": -6.78, "lower_mark_eV": -9.2, "upper_mark_eV": -5.1}}, "states_at_the_fermi_level_per_eV_per_atom": 0.41, "mean_states_per_eV_per_atom_in_ranges_from_the_fermi_level": {"−1.5 to 0 eV": 0.39, "−0.3 to 0 eV": 0.39, "0 to 0.3 eV": 0.37, "0 to 1.5 eV": 0.39}, "shares_at_the_fermi_level_percent": {"V 3d": 95, "H 1s": 1, "the rest": 3}, "states_at_the_fermi_level_per_eV_per_atom_of_its_element": {"V 3d": 1.18, "H 1s": 0.009}}, "ground_state": {"method": "r²SCAN", "program": "our DFT code", "energy_above_hull_meV_per_atom": 0, "magnetic_order": "antiferromagnetic"}, "notes_on_the_results": {"notes": ["Within 1.5 eV of the Fermi level the density of states, per eV and atom and averaged over about 0.1 eV, is highest (1.03) at +1.45 eV. Within 1.5 eV of the Fermi level it is lowest (0.16) at +0.90 eV.", "The remaining notes are on the crystal's structure and ground state.", "The crystal's relaxation began in space group Fm-3m with 3 atoms in the primitive cell, and didn't keep that symmetry.", "Only some starts reach its moments, and DFT often gives such a metal moments that the real one lacks, so this one's may not be real."]}, "run_times": {"this_property": ["Our DFT code, r²SCAN single point with density of states (6 atoms, 1,296 k-points, 7,056-point k-mesh for the density of states, spin-polarised): 7 s on 16 vCPUs (AMD EPYC)."]}}